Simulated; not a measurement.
{"material": "amorphous SiO₂/largely crystalline HfO₂ with an oxide layer of 75% Y and 25% Lu", "family": "dipole layers between amorphous silica and largely crystalline hafnia", "design": {"dopant": "Y", "codopant": "Lu", "share": 25}, "added_cations_1e14_per_cm2": {"Lu": 1.81, "Y": 5.44}, "method": "Learned potentials made this structure. NEP89 quenched the two films, and PET-MAD relaxed them, and then, with every mass set to 25 u, melted the middle of the stack at 5000 K, held it at 3200 K for 4.5 ps, cooled it to 1400 K in 9 ps and then to 100 K, and relaxed it. r²SCAN at 500 eV (PAW, Γ point, dipole correction) then relaxed it for up to 12 steps, towards 0.12 eV/Å. Atoms tagged 0 stayed where the potentials put them, and those tagged 2 moved as one body. The undoped stacks' and crystalline oxides' values were calculated beforehand in the DFT code, with the same PAW files. A threshold shift is the vacuum step of a blank, which is the same stack with a layer of HfO₂, less this stack's.", "check_against_measurements": "This method missed its check: for six elements, differences between mean shifts were 0.32 V off, where 0.25 was allowed and predicting no change gives 0.44. That supports a large change's direction, and not its size. The other quantities are unchecked. No measured shift was compared for Lu. Measured with Y alone, in other stacks: −0.14 V for 0.1 nm of its oxide, and −0.22 V for 0.7 nm (Zheng et al., IEEE Transactions on Electron Devices, 2022).", "limits": "There is no silicon channel, gate metal or fixed charge, and the layer was put at the interface by hand. The potentials have no explicit long-range electrostatics. PET-MAD's energies favour large dipoles more than r²SCAN's do, so it probably exaggerates differences between layers. The slab's free faces can set its gap. The melt's height is fixed by an assumed volume for each oxide, which the added thickness mostly repeats.", "note": "This is one small glass. Its step scatters from glass to glass by 0.6 to 1.2 V, depending on the layer, so only the mean of many is a prediction. A state's shares are as the DFT code divides it among the atoms, and another division would give other shares.", "zero_of_the_shifts": "The blank only adds HfO₂ to HfO₂, which should shift nothing, yet its vacuum step lies 0.26 ± 0.05 V from that of the stack with no layer, for an unknown cause. So the zero of these shifts is unsure by about that much, and those from the blank were mostly more negative than the measured ones.", "threshold_shift_of_all_cells_V": {"mean": -0.288, "standard_error": 0.077, "cells": 128, "mean_from_the_stack_with_no_layer": -0.024}, "r2SCAN": {"vacuum_step_hafnia_less_silica_eV": -0.861, "slab_gap_eV": 4.241, "highest_filled_state_shares": {"O": 0.95, "Si": 0.0, "Hf": 0.05, "Lu": 0.0, "Y": 0.0}, "lowest_empty_state_shares": {"O": 0.57, "Si": 0.03, "Hf": 0.22, "Lu": 0.03, "Y": 0.15}, "threshold_shift_V": 0.127, "largest_force_left_eV_per_angstrom": 0.07, "dopants": {"Lu": {"effective_coordination_number": 5.04, "oxygen_bond_angstrom": 2.188, "share_of_its_oxygens_on_Si": 0.4, "share_of_its_oxygens_on_Hf": 0.5}, "Y": {"effective_coordination_number": 4.77, "oxygen_bond_angstrom": 2.253, "share_of_its_oxygens_on_Si": 0.48, "share_of_its_oxygens_on_Hf": 0.48}}, "Si_O_Si_bridges": 41, "oxygens_on_one_Si": 14, "O_O_bonds": 0}, "structure_from_the_learned_potentials": {"cell_angstrom": [10.5, 10.5, 29.0], "elements": "O O Si O O O O O O O Si O O O Si Si O O Si Si O O Si Si O O Si O Si Si O Si Si Si Si Si O Si Si O Si O Si O O O O O Si O O O O O O Si O O O O O O O Si O O Si O O O O O O Hf Hf Hf O O O Hf O O O O O Hf O O O Hf Hf Hf O O O Hf O O O O O Hf O O O O O O O Hf O O O O Hf O Hf O O Hf Hf O O O Hf O O O O O Hf O Hf Hf Hf Hf O Hf O O O Hf O Hf O Lu Y O Lu Y Y O O O O O Y O Y O O Y O O", "tags": "10100010110100101111011010000011100011111111101011110000100000100001011122112221211122111112122221211212212122121111121221112222222111121112222111111111111111111111", "positions_angstrom": [[8.507, 8.77, 9.947], [10.096, 2.97, 5.973], [9.742, 8.984, 12.949], [10.276, 7.886, 8.096], [8.275, 9.634, 7.453], [0.673, 5.413, 7.215], [8.279, 4.376, 10.382], [6.567, 9.819, 5.308], [1.46, 6.131, 9.543], [10.271, 1.789, 15.378], [7.968, 6.648, 6.322], [6.403, 7.68, 11.072], [10.433, 0.871, 7.518], [6.603, 4.826, 8.314], [6.031, 6.345, 11.98], [10.237, 1.318, 5.963], [3.508, 0.907, 10.35], [8.131, 1.608, 12.327], [9.675, 1.308, 11.869], [1.771, 4.959, 10.626], [8.426, 7.992, 5.466], [9.269, 3.741, 13.492], [6.665, 1.472, 11.557], [3.906, 7.888, 7.872], [2.02, 5.665, 12.051], [9.047, 0.356, 5.339], [1.273, 0.52, 8.349], [5.052, 3.951, 6.492], [8.095, 9.594, 5.84], [8.754, 8.41, 8.405], [6.477, 2.612, 10.349], [3.006, 9.823, 10.187], [3.126, 2.306, 9.588], [2.573, 0.771, 5.809], [4.541, 2.48, 6.943], [5.128, 10.182, 5.973], [2.97, 9.235, 11.645], [10.485, 2.809, 14.13], [7.401, 8.934, 11.133], [8.111, 8.71, 12.626], [6.727, 4.214, 9.896], [7.186, 5.976, 13.107], [3.742, 2.615, 16.594], [2.848, 3.762, 10.308], [6.895, 3.529, 19.253], [2.347, 10.496, 7.244], [6.705, 10.403, 10.998], [4.578, 6.407, 7.723], [9.608, 3.546, 9.977], [0.27, 4.297, 10.85], [5.839, 5.133, 10.892], [9.709, 1.975, 10.382], [7.896, 7.128, 7.891], [5.435, 1.147, 6.655], [3.135, 2.264, 6.147], [9.962, 4.317, 6.935], [10.0, 10.232, 11.937], [4.354, 2.448, 8.55], [2.32, 7.533, 7.633], [6.473, 6.124, 5.965], [8.878, 5.3, 6.212], [1.109, 0.936, 5.128], [3.894, 8.783, 9.26], [0.96, 6.769, 8.109], [9.624, 3.639, 8.382], [4.681, 8.892, 6.858], [5.628, 5.337, 7.116], [1.711, 2.01, 8.862], [3.78, 10.468, 5.049], [0.198, 7.751, 12.568], [2.212, 3.05, 16.916], [1.465, 9.97, 9.555], [5.693, 5.693, 21.94], [6.948, 2.191, 23.522], [8.355, 7.751, 18.484], [5.541, 9.087, 19.673], [8.416, 5.695, 22.127], [5.694, 2.192, 21.94], [5.656, 0.442, 23.896], [3.468, 8.526, 16.315], [5.654, 7.448, 23.896], [1.168, 0.788, 18.865], [3.514, 9.21, 14.416], [7.086, 9.542, 18.416], [0.401, 3.944, 23.888], [9.532, 7.444, 22.415], [1.922, 8.283, 19.36], [9.726, 7.562, 20.126], [9.801, 9.277, 17.964], [5.343, 2.37, 19.743], [8.374, 3.674, 17.633], [6.95, 9.19, 23.522], [9.155, 4.497, 15.993], [3.168, 2.194, 22.136], [5.696, 9.189, 21.938], [9.53, 3.944, 22.414], [0.402, 0.443, 23.889], [8.329, 7.862, 16.421], [8.418, 9.193, 22.128], [4.58, 4.056, 20.349], [1.563, 9.25, 16.42], [4.28, 7.446, 22.426], [8.948, 1.772, 18.208], [8.097, 7.442, 23.945], [2.842, 3.944, 23.948], [10.418, 3.858, 18.196], [5.654, 3.946, 23.897], [1.875, 5.363, 19.398], [8.095, 3.944, 23.94], [1.693, 9.192, 23.521], [9.614, 3.91, 20.4], [0.4, 7.443, 23.889], [8.147, 5.633, 18.71], [0.669, 6.607, 15.005], [6.277, 5.479, 19.871], [4.583, 2.316, 17.938], [10.312, 2.11, 19.632], [0.444, 5.688, 21.932], [0.343, 1.919, 12.808], [1.694, 5.691, 23.52], [6.949, 5.694, 23.521], [4.455, 3.758, 15.675], [4.83, 0.427, 20.223], [2.921, 6.598, 16.877], [9.531, 0.444, 22.416], [3.166, 9.196, 22.136], [2.842, 0.444, 23.951], [3.166, 5.695, 22.134], [0.441, 2.192, 21.934], [8.097, 0.442, 23.943], [4.282, 0.444, 22.427], [9.594, 0.396, 20.374], [10.424, 8.041, 16.173], [0.398, 9.426, 19.679], [3.113, 6.801, 18.981], [4.282, 3.946, 22.424], [1.082, 3.964, 14.426], [4.864, 5.589, 16.38], [5.028, 5.758, 18.337], [0.443, 9.189, 21.934], [8.414, 2.193, 22.127], [1.695, 2.193, 23.52], [2.84, 7.444, 23.949], [10.449, 5.579, 19.572], [3.55, 1.168, 15.814], [0.801, 4.826, 16.443], [2.772, 7.662, 12.909], [6.71, 5.535, 15.824], [4.83, 0.363, 14.266], [6.955, 7.688, 14.738], [1.325, 0.986, 16.653], [4.71, 6.733, 12.793], [4.971, 7.392, 15.55], [4.315, 8.769, 18.083], [7.324, 2.471, 16.263], [6.456, 9.958, 15.206], [7.869, 0.322, 16.726], [9.754, 9.212, 14.563], [7.43, 3.931, 14.574], [5.599, 1.617, 12.75], [4.433, 7.393, 20.358], [0.047, 5.571, 13.119], [10.44, 6.605, 17.697], [6.882, 7.46, 19.865]]}, "structure_after_r2SCAN": {"cell_angstrom": [10.5, 10.5, 29.0], "elements": "O O Si O O O O O O O Si O O O Si Si O O Si Si O O Si Si O O Si O Si Si O Si Si Si Si Si O Si Si O Si O Si O O O O O Si O O O O O O Si O O O O O O O Si O O Si O O O O O O Hf Hf Hf O O O Hf O O O O O Hf O O O Hf Hf Hf O O O Hf O O O O O Hf O O O O O O O Hf O O O O Hf O Hf O O Hf Hf O O O Hf O O O O O Hf O Hf Hf Hf Hf O Hf O O O Hf O Hf O Lu Y O Lu Y Y O O O O O Y O Y O O Y O O", "tags": "10100010110100101111011010000011100011111111101011110000100000100001011122112221211122111112122221211212212122121111121221112222222111121112222111111111111111111111", "positions_angstrom": [[8.424, 8.804, 9.914], [10.096, 2.97, 5.973], [9.531, 8.998, 12.758], [10.276, 7.886, 8.096], [8.275, 9.634, 7.453], [0.673, 5.413, 7.215], [8.245, 4.406, 10.372], [6.567, 9.819, 5.308], [1.442, 6.118, 9.546], [9.786, 1.884, 15.358], [7.968, 6.648, 6.322], [6.271, 7.683, 10.874], [10.433, 0.871, 7.518], [6.603, 4.826, 8.314], [5.889, 6.41, 11.851], [10.237, 1.318, 5.963], [3.479, 0.904, 10.339], [7.981, 1.464, 12.21], [9.542, 1.27, 11.805], [1.72, 4.953, 10.65], [8.426, 7.992, 5.466], [8.93, 3.771, 13.338], [6.531, 1.458, 11.432], [3.906, 7.888, 7.872], [1.876, 5.669, 12.082], [9.047, 0.356, 5.339], [1.273, 0.52, 8.349], [5.052, 3.951, 6.492], [8.095, 9.594, 5.84], [8.754, 8.41, 8.405], [6.462, 2.615, 10.242], [2.977, 9.818, 10.168], [3.115, 2.318, 9.588], [2.573, 0.771, 5.809], [4.541, 2.48, 6.943], [5.128, 10.182, 5.973], [2.896, 9.227, 11.616], [10.088, 2.87, 14.086], [7.214, 8.976, 10.987], [7.875, 8.838, 12.497], [6.7, 4.218, 9.874], [7.005, 6.154, 13.042], [3.392, 2.874, 16.392], [2.814, 3.762, 10.333], [6.529, 3.886, 19.077], [2.347, 10.496, 7.244], [6.469, 10.412, 10.816], [4.578, 6.407, 7.723], [9.559, 3.551, 9.97], [0.221, 4.284, 10.844], [5.78, 5.107, 10.867], [9.646, 1.983, 10.35], [7.896, 7.128, 7.891], [5.435, 1.147, 6.655], [3.135, 2.264, 6.147], [9.962, 4.317, 6.935], [9.938, 10.217, 11.768], [4.354, 2.448, 8.55], [2.32, 7.533, 7.633], [6.473, 6.124, 5.965], [8.878, 5.3, 6.212], [1.109, 0.936, 5.128], [3.883, 8.789, 9.25], [0.96, 6.769, 8.109], [9.624, 3.639, 8.382], [4.681, 8.892, 6.858], [5.628, 5.337, 7.116], [1.711, 2.014, 8.846], [3.78, 10.468, 5.049], [-0.116, 7.705, 12.361], [1.864, 3.256, 16.777], [1.441, 9.96, 9.538], [5.296, 6.056, 21.746], [6.551, 2.554, 23.327], [7.993, 8.107, 18.299], [5.19, 9.436, 19.478], [8.019, 6.058, 21.932], [5.297, 2.554, 21.745], [5.259, 0.805, 23.702], [3.146, 8.721, 16.155], [5.257, 7.811, 23.702], [0.812, 1.098, 18.705], [3.229, 9.414, 14.28], [6.759, 9.876, 18.223], [0.004, 4.306, 23.694], [9.135, 7.806, 22.22], [1.553, 8.571, 19.176], [9.349, 7.92, 19.935], [9.481, 9.597, 17.749], [4.98, 2.729, 19.556], [8.015, 4.032, 17.462], [6.553, 9.553, 23.327], [8.863, 4.765, 15.789], [2.771, 2.557, 21.941], [5.3, 9.551, 21.744], [9.134, 4.306, 22.219], [0.005, 0.806, 23.694], [8.031, 8.088, 16.244], [8.021, 9.555, 21.933], [4.203, 4.404, 20.156], [1.266, 9.461, 16.268], [3.883, 7.809, 22.232], [8.537, 2.131, 18.091], [7.701, 7.804, 23.75], [2.446, 4.306, 23.754], [10.056, 4.166, 18.036], [5.258, 4.308, 23.702], [1.503, 5.639, 19.262], [7.698, 4.306, 23.746], [1.296, 9.555, 23.327], [9.22, 4.254, 20.215], [0.004, 7.806, 23.694], [7.816, 5.981, 18.545], [0.459, 6.786, 14.855], [5.943, 5.825, 19.71], [4.271, 2.688, 17.729], [9.954, 2.456, 19.462], [0.047, 6.05, 21.738], [0.084, 1.903, 12.864], [1.297, 6.054, 23.326], [6.553, 6.056, 23.327], [4.045, 4.03, 15.447], [4.459, 0.777, 20.01], [2.58, 6.806, 16.756], [9.134, 0.807, 22.221], [2.769, 9.559, 21.941], [2.445, 0.807, 23.756], [2.77, 6.058, 21.94], [0.044, 2.554, 21.739], [7.7, 0.805, 23.749], [3.885, 0.807, 22.233], [9.237, 0.734, 20.185], [10.142, 8.24, 16.001], [0.045, 9.752, 19.502], [2.746, 7.066, 18.842], [3.886, 4.308, 22.23], [0.704, 4.008, 14.382], [4.524, 5.79, 16.262], [4.689, 6.11, 18.199], [0.046, 9.551, 21.739], [8.017, 2.555, 21.933], [1.298, 2.556, 23.326], [2.443, 7.806, 23.755], [10.079, 5.918, 19.409], [3.237, 1.416, 15.646], [0.525, 5.058, 16.324], [2.62, 7.676, 12.893], [6.394, 5.745, 15.809], [4.528, 0.559, 14.111], [6.636, 7.928, 14.624], [1.007, 1.172, 16.522], [4.535, 6.794, 12.595], [4.583, 7.515, 15.298], [4.005, 9.072, 17.873], [6.973, 2.783, 16.105], [6.162, 10.168, 15.056], [7.618, 0.691, 16.552], [9.57, 9.306, 14.343], [7.128, 4.221, 14.432], [5.44, 1.706, 12.577], [4.05, 7.778, 20.176], [-0.193, 5.608, 13.018], [10.141, 6.876, 17.538], [6.512, 7.803, 19.676]]}, "run_times": ["melt and quench of 2 cells with the learned potential PET-MAD, 64 runs (164 atoms): 2,551 to 5,134 s each on 4 vCPUs (AMD EPYC, Intel Xeon).", "r²SCAN relaxation, 128 runs (164 atoms): 140 to 786 s each on 16 vCPUs (AMD EPYC, Intel Xeon).", "HSE06 single point, 4 runs (164 atoms): 558 to 772 s each on 16 vCPUs (AMD EPYC)."]}